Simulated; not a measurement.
{"material": "amorphous Si₇₈Mg₂₂ oxynitride with 78% N", "nominal_atomic_percent": {"Mg": 9.65, "N": 43.8, "O": 12.35, "Si": 34.2}, "how_its_cells_were_made": "The learned potential PET-MAD-S 1.6 cooled 6 melts of about 100 atoms (starting temperature 3700 to 3900 K) at 81 to 87 K/ps, with its pressure corrected to DFT's, to 45% of their starting temperature, and then to 300 K in a few ps. VASP, in r²SCAN+rVV10 without spin, then relaxed each glass's atoms and volume at 0 K. Springs kept the hot anions from pairing. So fast a quench leaves more disorder than a real glass has, and the composition may really crystallise or unmix.", "cell": "Number 1 of 6. One cell's values scatter about the glass's.", "atoms_in_the_cell": {"Mg": 10, "N": 44, "O": 12, "Si": 34}, "structure": {"method": "A learned potential's quench, last relaxed in r²SCAN+rVV10 by our DFT code.", "cubic_cell_side_angstrom": 10.353, "positions_angstrom": {"Mg": [[9.44, 0.67, 2.55], [0.4, 4.12, 8.85], [7.69, 0.21, 5.06], [7.98, 1.64, 10.34], [2.42, 5.34, 1.27], [0.21, 6.51, 3.8], [4.14, 1.76, 3.27], [9.98, 6.19, 1.06], [6.45, 5.41, 7.17], [5.1, 8.05, 7.01]], "N": [[9.09, 7.48, 7.99], [6.75, 8.82, 8.99], [4.24, 9.67, 9.32], [5.77, 10.01, 6.45], [8.0, 10.26, 1.07], [9.37, 4.57, 0.01], [4.33, 5.34, 5.25], [9.27, 7.66, 5.04], [6.96, 7.27, 6.24], [8.62, 2.22, 6.05], [5.45, 9.68, 1.54], [2.75, 8.83, 1.24], [6.92, 6.01, 9.25], [7.58, 3.92, 3.95], [2.05, 0.48, 9.52], [4.33, 6.46, 8.31], [0.63, 9.03, 6.64], [9.98, 9.75, 9.46], [9.91, 0.27, 4.53], [8.68, 5.08, 6.35], [6.87, 5.04, 1.41], [1.94, 6.28, 6.91], [2.11, 8.07, 8.72], [9.77, 2.03, 8.71], [5.2, 3.72, 7.58], [7.02, 1.27, 8.3], [5.52, 2.83, 2.19], [7.27, 9.03, 3.71], [7.18, 1.11, 3.36], [0.79, 4.19, 1.98], [4.58, 2.09, 9.52], [4.42, 4.7, 0.0], [2.26, 3.22, 8.59], [3.8, 0.09, 4.44], [7.05, 3.31, 9.68], [5.06, 7.48, 0.51], [10.26, 3.2, 4.48], [6.5, 6.42, 3.72], [2.8, 3.61, 6.07], [4.08, 7.75, 3.47], [3.47, 1.13, 7.16], [10.32, 9.23, 1.85], [8.54, 10.11, 7.14], [1.51, 8.58, 4.01]], "O": [[5.02, 2.26, 5.26], [4.3, 5.31, 2.46], [0.95, 1.66, 6.49], [0.17, 1.8, 0.75], [3.28, 8.38, 6.08], [8.69, 7.64, 0.25], [1.21, 6.83, 2.01], [1.81, 5.61, 9.72], [2.5, 2.72, 3.44], [9.02, 5.98, 2.77], [1.64, 5.23, 4.33], [8.54, 2.68, 1.8]], "Si": [[6.01, 2.58, 8.68], [9.94, 3.37, 1.17], [3.62, 0.85, 8.86], [2.59, 5.24, 5.69], [0.4, 0.98, 9.63], [9.23, 9.21, 0.59], [1.93, 8.05, 7.02], [6.89, 10.03, 7.7], [8.62, 1.51, 7.6], [9.74, 9.1, 7.86], [7.35, 7.67, 4.57], [2.63, 9.23, 9.89], [10.18, 1.72, 5.33], [6.9, 10.05, 2.43], [0.07, 9.08, 4.98], [3.84, 3.59, 9.09], [2.62, 6.41, 8.57], [7.66, 4.7, 10.25], [2.27, 2.37, 7.08], [5.29, 4.31, 1.49], [7.08, 2.66, 2.86], [5.16, 6.2, 9.74], [4.34, 8.36, 1.86], [4.82, 6.19, 3.8], [7.56, 5.36, 2.95], [7.85, 7.46, 9.17], [8.65, 6.78, 6.44], [1.37, 8.46, 2.22], [4.5, 3.65, 5.98], [8.73, 3.79, 5.24], [5.54, 9.06, 10.24], [3.18, 8.9, 4.47], [4.53, 0.68, 5.86], [1.27, 3.69, 3.53]]}}, "density": {"method": "The volume that VASP's r²SCAN+rVV10 gave after the learned potential's quench.", "known_error": "It was 4% from the measured density (root mean square) in 45 oxide glasses and dense films.", "g_per_cm3": 3.0}, "thermal_conductivity": {"method": "Calculated by the harmonic theory of Allen and Feldman, in r²SCAN+rVV10 without spin, by our plane-wave PAW DFT code. That relaxed the cell's atoms again at its volume, to 0.003 eV/Å, and found its force constants by perturbation theory, at 500 eV and Γ. They were interpolated to 4×4×4 wavevectors, with the long-ranged forces of the Born charges. A mode's diffusivity sums its couplings to the others by the heat flux, and we gave that sum's delta function a Gaussian's standard deviation of 1.7 meV, which is four spacings of the lower half of the modes. The modes have Bose–Einstein statistics, and the structure is frozen at every temperature. Anharmonicity, the long free paths of sound waves, any electrons' heat and a film's interfaces are left out.", "known_error": "It usually reads low, and it failed its check on films. For about 55 bulk oxide glasses at room temperature, it gave a median 0.8 of the measured value, and 0.65 to 1.1 for eight in ten. About a quarter of those were measured as diffusivities, which we multiplied by our own heat capacities. For 19 oxide and nitride films the median was 0.8 too, but that range was 0.5 to 1.6, and it predicted the changes between one laboratory's films no better than assuming none. In–Zn and In–Ga–Zn oxides read 0.45 to 0.75, and no oxide of Hf or Zr could be checked. Other temperatures are nearly unchecked, and the cold values can be much lower still, as Si₃N₄'s was at 100 K.", "cautions": ["Some of these results are doubtful; see the notes after them."], "at_300_k_w_per_m_k": 1.36, "along_x_y_and_z_at_300_k_w_per_m_k": [1.31, 1.44, 1.33], "by_temperature_w_per_m_k": {"100 K": 0.512, "150 K": 0.822, "200 K": 1.06, "250 K": 1.23, "300 K": 1.36, "400 K": 1.54, "500 K": 1.64, "600 K": 1.71}, "notes_on_the_results": {"cautions": ["In this cell, halving or doubling the Gaussian changes the value at 100 K by 16%."]}}, "dielectric_response": {"method": "Perturbation theory in r²SCAN+rVV10 by our DFT code, on a shifted 2×2×2 mesh, with the ions' part from the harmonic modes at Γ. One soft mode can dominate that part in a cell.", "known_error": "These weren't themselves checked against measurements. In 356 oxide cells both constants were a median 2% above those of a method in VASP, whose static constant erred by about 25% against measured oxides. That one was 1.6 to 1.8 times too high for five of nine films with much La or Zr, and only 0.4 to 0.6 of the four highest measured constants, those of Nb₂O₅, SrTa₂O₆, LaLuO₃ and a bismuth borate.", "electronic_dielectric_constant": 3.77, "static_dielectric_constant": 9.65, "mean_born_charges_e": {"Mg": 2.16, "N": -2.4, "O": -2.05, "Si": 3.2}}, "run_times": ["r²SCAN+rVV10 relaxation, perturbation theory with a field and Allen–Feldman sums in our DFT code (100 atoms): 343 s on 16 vCPUs (AMD EPYC)."]}